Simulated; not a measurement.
{"series": "Selective deposition: AlEt₃ [triethylaluminium], after BuSH [butanethiol], on two surfaces. The first is each member in turn, and the second is amorphous SiO₂ with 4.1 OH per nm²", "what_changes": "the first surface", "about": "These values are gathered from the members' own records, and the series may have further members that aren't given here. A pair of members is compared in the methods that have both. The methods disagree on it if two put it in opposite orders, each by more than any stated margin, and it's otherwise too close to tell if one is within that margin. Signs are counted likewise. A percentage is null where the mean size is within the margin. Agreement between methods doesn't show that they're right.", "quantities": [{"quantity": "the inhibitor's binding energy on the first clean surface less that on the second, in eV, which is negative where the first binds it more strongly", "methods_and_checks": ["Plane-wave PAW DFT, on periodic slabs. Learned potentials quenched any glass and proposed the poses and paths, and r²SCAN+rVV10 refined the lowest, so it gives the structures, bond lengths and charges. The other functionals' energies are single points on those structures, with hybrids only where the slab has a gap. A lower pose or path may exist, and only a few sorts of first reaction were searched. This method's transition states missed our check against measurements: r²SCAN+rVV10 put 18 of 19, mostly of small molecules on silicon and metals, lower against the gas than experiments do, and was off by 0.38 eV on average (76% of their mean size, or 3.7 decades in a rate at 250 °C), and rev-vdW-DF2 by 0.30 eV (59%). A second check judged r²SCAN+rVV10's mean errors by pass marks that we fixed beforehand. Its measurements are mostly of small molecules, and its desorptions mostly of weakly bound ones, near 200 K. The 55 free-energy barriers to desorption from metals were 22% off, mostly too high, which passes, but is no better than guessing one value for all (rev-vdW-DF2 was 30% off, mostly too low, and misses). Without Au and Ag r²SCAN+rVV10's error is 32%, which would miss. The 31 on bare oxides and graphite were 18% off, which passes (rev-vdW-DF2 was 29% off, and misses). The 20 prefactors of desorption were 1.5 decades off, mostly too high, which only just passes, but is no better than guessing one value for all. The 16 free-energy barriers to a first reaction on metals were 26% off, mostly too low, which misses (rev-vdW-DF2 was 26% off, mostly too low, and misses). The 14 free-energy barriers to a layer's decomposition on metals were 51% off, mostly too high, which misses, and is no better than guessing one value for all (rev-vdW-DF2 was 50% off, and misses). The worst was four times too high, in a perfect layer that left its fragments no free site, and 3 more layers gave no value. The 10 chances that a precursor reacts at a collision were 4.2 decades off, too high in 8, which misses, and is no better than guessing one value for all (rev-vdW-DF2 was 4.0 decades off, too high in 8, and misses). About half of those references are our estimates from the dose that saturates a face, whereas the calculation is for its best site. The 12 chances that H₂ or CH₄ reacts at a collision with a metal were 1.6 decades off, too high in 12, which passes (rev-vdW-DF2 was 1.0 decades off, too high in 10, and passes). The 43 full layers' densities were 27% off, which misses. On metals the outcome was right for 42 of 43 molecules that react on heating, and 18 of 27 that leave whole, which misses. Another 5 of its slowest cases hadn't ended. No rate was checked for a precursor of Mo, Ru or Hf, on a native oxide, or for any precursor on a layer. These are calculated steps on ideal slabs, and no forecast of whether or where a film grows, even where the methods agree. A rule that we built on such steps called 22 of 50 published cases of selective deposition rightly (44%), where always saying “no selectivity” gets 25."], "members": [{"member": "bare Cu(111)", "r²SCAN+rVV10": -0.2, "rev-vdW-DF2": -0.01, "optB88-vdW": 0.15}, {"member": "bare Mo(110)", "r²SCAN+rVV10": -1.11, "rev-vdW-DF2": -0.96, "optB88-vdW": -0.7}, {"member": "bare Ru(0001)", "r²SCAN+rVV10": -1.14, "rev-vdW-DF2": -0.87, "optB88-vdW": -0.57}, {"member": "bare W(110)", "r²SCAN+rVV10": -1.22, "rev-vdW-DF2": -0.97, "optB88-vdW": -0.68}], "agreement": {"margin": 0.05, "all methods": {"on_each_member's_sign": {"agree": 3, "disagree": 1}, "on_each_pair's_order": {"agree": 4, "disagree": 0, "too_close_to_tell": 2}}, "rev-vdW-DF2 against r²SCAN+rVV10": {"on_each_member's_sign": {"agree": 3, "disagree": 0, "too_close_to_tell": 1}, "on_each_pair's_order": {"agree": 4, "disagree": 0, "too_close_to_tell": 2}, "mean_difference": 0.215, "mean_absolute_difference_as_percent_of_the_mean_size": 23.4, "mean_absolute_difference_in_changes_between_members_as_percent_of_their_mean_size": 13.6}, "optB88-vdW against r²SCAN+rVV10": {"on_each_member's_sign": {"agree": 3, "disagree": 1}, "on_each_pair's_order": {"agree": 4, "disagree": 0, "too_close_to_tell": 2}, "mean_difference": 0.468, "mean_absolute_difference_as_percent_of_the_mean_size": 51.0, "mean_absolute_difference_in_changes_between_members_as_percent_of_their_mean_size": 25.6}}}]}